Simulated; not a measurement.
{"formula": "Mg2Pt3O8", "space_group": "R-3m", "property": "band gap", "method": {"name": "HSE06, without phonons or spin–orbit coupling, but for the values that name the coupling", "program": "dft", "known_error": "We have no test on such crystals, and in our tests on nine compounds of Pd, Pt or Ir without moments, none an oxide, fluoride or chloride, HSE06 missed the measured gap by 0.3 eV on average, either way."}, "notes": ["If this gap lies between the filled and the empty d levels of Pt, excitations within that shell can absorb light far below it.", "HSE06's band edges were sought on its k-mesh, at points where the ground state's bands lie at or near their edges, and where its own levels pointed to a narrower gap. So a place that symmetry doesn't fix is usually taken from those bands, and is only rough.", "The change that spin–orbit coupling makes to the gap is from HSE06 made self-consistent with it.", "Coordinates of k are in the reciprocal axes of the conventional cell."], "structure": {"cell": {"a": 6.018, "c": 14.593}, "sites": [["Mg", "6c", 0, 0, 0.353], ["Pt", "9d", 0.5, 0, 0.5], ["O", "6c", 0, 0, 0.0983], ["O", "18h", 0.1521, 0.8479, 0.2457]], "relaxed_in": "r²SCAN", "starting_structure": "a calculated one, made by putting other elements into a structure from the Materials Project or the Crystallography Open Database and relaxing it with the learned potential PET-OMat"}, "values": {"band_gap_eV": 3.51, "gap_type": "indirect", "valence_top_at": "near k = (0.39, 0, 1.17)", "conduction_bottom_at": "near k = (0, 0.44, 0.09)", "least_direct_gap_eV": 3.57, "least_direct_gap_at": "near k = (0, 0.48, 0.1)", "band_gap_with_spin_orbit_eV": 3.55, "least_direct_gap_with_spin_orbit_eV": 3.6}, "ground_state": {"method": "r²SCAN", "program": "dft", "energy_above_hull_meV_per_atom": 27, "band_gap_eV": 2.16, "band_gap_with_spin_orbit_eV": 2.18, "magnetic_order": "none"}, "notes_on_the_results": {"notes": ["At their nearest, the two edges' k-points lie 0.21 Å⁻¹ apart."]}, "run_times": {"this_property": ["HSE06 single point with band energies, 2 runs (13 atoms, bands at 3 k-points): 12 s (3×3×3 k-mesh) and 17 s (4×4×4 k-mesh) on 16 vCPUs (AMD EPYC).", "HSE06+SOC single point with band energies (13 atoms, 3×3×3 k-mesh, bands at 3 k-points): 82 s on 16 vCPUs (AMD EPYC).", "Together these used 30 vCPU-minutes."]}}